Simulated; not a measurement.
{"formula": "CuGa2Te3I", "space_group": "Cm", "property": "electric field gradients and quadrupole couplings", "method": {"name": "r²SCAN+rVV10", "program": "dft", "known_error": "In our tests on 74 crystals, 83 quadrupole couplings of various elements lay typically 10% from the measured ones, and within 25% four times in five, though small ones can be far off."}, "notes": ["The gradients are for atoms at rest. Vzz is the tensor's principal value of largest size. A coupling is the size of eQVzz/h, for the isotope's tabulated quadrupole moment Q (Stone, IAEA, INDC(NDS)-0833, 2021). A site's number counts its element's sites in the structure's order.", "Spin–orbit coupling is left out, which can move the gradients at and beside Te and I. In our tests it moved some heavy elements' by next to nothing, and Bi's in Bi₂Se₃ by over half.", "The remaining notes are on the crystal's structure and ground state.", "r²SCAN binds monovalent Cu in halides too weakly against divalent Cu and the metal, by 0.3 to 0.5 eV for each Cu atom in our tests against measurement. So it makes the real CuCl, CuBr and CuI unstable, and halides with less Cu too stable.", "r²SCAN+rVV10 puts Cu's and Ag's filled d levels too high, so such a compound's gap is typically 0.6 to 1.1 eV too narrow, and can close.", "With spin–orbit coupling a gap in r²SCAN+rVV10 is usually too narrow, so it needn't be nearer the real one than the gap without."], "structure": {"cell": {"a": 13.91, "b": 4.183, "c": 7.371, "beta": 99.05}, "sites": [["Cu", "2a", 0, 0, 0], ["Ga", "2a", 0.2535, 0, 0.7362], ["Ga", "2a", 0.4999, 0, 0.4947], ["Te", "2a", 0.4435, 0, 0.8193], ["Te", "2a", 0.6932, 0, 0.5269], ["Te", "2a", 0.9327, 0, 0.3008], ["I", "2a", 0.1911, 0, 0.0491]], "relaxed_in": "r²SCAN+rVV10", "starting_structure": "a calculated one, made by putting other elements into a structure from the Materials Project or the Crystallography Open Database and relaxing it with the learned potential PET-OMat"}, "values": {"sites": {"Cu": {"Vzz_1e21_V_per_m2": 1.83, "asymmetry": 0.27, "Vzz_axis": "towards a neighbouring I", "isotope": "63Cu", "quadrupole_coupling_size_MHz": 9.75, "highest_NQR_line_MHz": 4.94}, "Ga1": {"Vzz_1e21_V_per_m2": -1.9, "asymmetry": 0.58, "isotope": "69Ga", "quadrupole_coupling_size_MHz": 7.87, "highest_NQR_line_MHz": 4.15}, "Ga2": {"Vzz_1e21_V_per_m2": 2.18, "asymmetry": 0.7, "isotope": "69Ga", "quadrupole_coupling_size_MHz": 9.0, "highest_NQR_line_MHz": 4.86}, "Te1": {"Vzz_1e21_V_per_m2": -33.1, "asymmetry": 0.62}, "Te2": {"Vzz_1e21_V_per_m2": -27.7, "asymmetry": 0.23}, "Te3": {"Vzz_1e21_V_per_m2": -37.4, "asymmetry": 0.56}, "I": {"Vzz_1e21_V_per_m2": 51.5, "asymmetry": 0.69, "isotope": "127I", "quadrupole_coupling_size_MHz": 857, "highest_NQR_line_MHz": 239}}}, "ground_state": {"method": "r²SCAN+rVV10", "program": "dft", "energy_above_hull_meV_per_atom": 23, "magnetic_order": "none"}, "notes_on_the_results": {"notes": ["By Löwdin's projections, Cu's d orbitals hold 9.84 electrons, and dxy + dx²−y² − (dxz + dyz)/2 − dz² is 0.00, with z along the axis of Vzz. These counts move charge from anions to cations, so they compare only between sites with like neighbours, and to about 0.03 electron. A positive imbalance makes Vzz more positive, but uneven p orbitals, which aren't counted, often outweigh it."]}, "run_times": {"this_property": ["r²SCAN+rVV10 single point with electric field gradients (7 atoms, 200 k-points): 64 s on 4 vCPUs (Intel Xeon).", "r²SCAN+rVV10 single point (7 atoms, 200 k-points): 87 s on 4 vCPUs (Intel Xeon).", "Together these used 10 vCPU-minutes."]}}